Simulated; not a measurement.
{"formula": "LaPt2Ge2", "space_group": "P2_1/m", "property": "orbital make-up of the electronic states", "method": {"name": "r²SCAN, with Löwdin's projections of the states", "program": "our DFT code", "known_error": "In our tests on 61 crystals, our DFT code and VASP agreed within 0.05 eV on a centre and 1 point on a share nine times in ten, but another choice of orbitals often changes a share by 10 to 60% of itself, and typically moves a centre by 0.1 eV, or by 0.3 for an early metal's d and 0.7 for a metal's p."}, "notes": ["Our DFT code projects the states on free atoms' orbitals, made orthogonal by Löwdin's method, and our own script averages over energy, so counts and shares are approximate.", "A shell's centre is the mean energy of the middle 80% of its filled states, over all its element's atoms, and its marks are the means around their 10% and 90% points. Its count includes its share of the bonds, so a formally empty shell has one too.", "Energies are from the Fermi level, and states are counted down to −12 eV, or −17 for La 5d, Ge 4s and Ge 4p. A shell may have gaps between its marks, so its centre is a mean and needn't be a level. Weight in a distant band can pull a mark far out, and the centre too.", "Densities of states are of both spins, and are converged to about 5%, except beside narrow peaks and in dips. Those at the Fermi level are averaged over about 0.1 eV, so beside a steep edge they take in its tail.", "The rest of the states lies in shells that aren't named, such as most elements' outer s, or in no orbital, as between the atoms. Most metals' empty p shells aren't projected on, so their neighbours' counts and shares take in part of that weight.", "The d shell of La is wide enough to take in part of the neighbours' states, so its weight in the filled states and at the Fermi level can be too high.", "The f shell of La is empty in the free atom, so its count is mixed in from other states, and its weight in the filled states and at the Fermi level depends much on the projection.", "These states are calculated without spin–orbit coupling, which would split Pt 5d."], "caution": "The crystal's structure or ground state is in some doubt; see the notes after the results.", "structure": {"cell": {"a": 4.443, "b": 4.429, "c": 9.911, "beta": 90.53}, "sites": [["La", "2e", 0.248, 0.25, 0.2546], ["Pt", "2e", 0.2539, 0.25, 0.6215], ["Pt", "2e", 0.7776, 0.25, 0.0011], ["Ge", "2e", 0.2703, 0.25, 0.8737], ["Ge", "2e", 0.7519, 0.25, 0.5003]], "relaxed_in": "r²SCAN", "starting_structure": "a calculated one from the Open Quantum Materials Database"}, "values": {"filled_shells": {"La 5d": {"electrons_per_atom": 2.1, "centre_eV": -2.87, "lower_mark_eV": -8.3, "upper_mark_eV": -0.4}, "La 4f": {"electrons_per_atom": 0.2, "centre_eV": -2.22, "lower_mark_eV": -5.7, "upper_mark_eV": -0.3}, "Pt 5d": {"electrons_per_atom": 8.9, "centre_eV": -3.88, "lower_mark_eV": -5.7, "upper_mark_eV": -1.9}, "Ge 4s": {"electrons_per_atom": 1.4, "centre_eV": -9.18, "lower_mark_eV": -10.9, "upper_mark_eV": -2.8}, "Ge 4p": {"electrons_per_atom": 2.8, "centre_eV": -3.77, "lower_mark_eV": -6.5, "upper_mark_eV": -0.7}}, "states_at_the_fermi_level_per_eV_per_atom": 0.49, "mean_states_per_eV_per_atom_in_ranges_from_the_fermi_level": {"−1.5 to 0 eV": 0.51, "−0.3 to 0 eV": 0.46, "0 to 0.3 eV": 0.49, "0 to 1.5 eV": 0.37}, "shares_at_the_fermi_level_percent": {"Ge 4p": 30, "La 5d": 27, "Pt 5d": 27, "Ge 4s": 5, "La 4f": 4, "the rest": 7}, "states_at_the_fermi_level_per_eV_per_atom_of_its_element": {"La 5d": 0.66, "La 4f": 0.094, "Pt 5d": 0.33, "Ge 4s": 0.065, "Ge 4p": 0.36}}, "ground_state": {"method": "r²SCAN", "program": "our DFT code", "energy_above_hull_meV_per_atom": 11, "magnetic_order": "none"}, "notes_on_the_results": {"notes": ["Within 1.5 eV of the Fermi level the density of states, per eV and atom and averaged over about 0.1 eV, is highest (0.70) at −0.80 eV. It stays above half of that from −2.28 to +0.72 eV, which reaches beyond those 1.5 eV. Within 1.5 eV of the Fermi level it is lowest (0.24) at +1.20 eV.", "The remaining notes are on the crystal's structure and ground state.", "The crystal lies 11 meV per atom above another structure of this formula, one from the Materials Project in space group P2_1/c."]}, "run_times": {"this_property": ["Our DFT code, r²SCAN single point with density of states (10 atoms, 256 k-points, 1,575-point k-mesh for the density of states): 83 s on 16 vCPUs (Intel Xeon)."]}}